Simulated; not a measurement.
{"formula": "K2OsO2Cl4", "space_group": "I4/mmm", "property": "band gap under pressure", "method": {"name": "r²SCAN, from cells of slightly less and more volume with the shape and atoms relaxed, at 0 K", "program": "dft", "known_error": "In our tests of r²SCAN on nine mostly stiff crystals without moments, the gap's dE/d ln V was on average 1.0 eV from the measured one and its dE/dP 7 meV per GPa, though a soft crystal's error per GPa can be many times that."}, "notes": ["The slopes leave out spin–orbit coupling, which can change them.", "The remaining notes are on the crystal's structure and ground state.", "The gap in r²SCAN is typically 20 to 30% too narrow, by our tests."], "caution": "Some of these results are doubtful; see the notes after them.", "structure": {"cell": {"a": 7.043, "c": 8.599}, "sites": [["K", "4d", 0, 0.5, 0.25], ["Os", "2a", 0, 0, 0], ["O", "4e", 0, 0, 0.2016], ["Cl", "8h", 0.2411, 0.2411, 0]], "relaxed_in": "r²SCAN", "starting_structure": "a measured one from the Crystallography Open Database"}, "values": {"gap_slope_with_pressure_meV_per_GPa": -66.2, "gap_slope_with_log_volume_eV": 0.96, "least_direct_gap_slope_with_log_volume_eV": 0.96, "hydrostatic_bulk_modulus_GPa": 14.5}, "ground_state": {"method": "r²SCAN", "program": "dft", "energy_above_hull_meV_per_atom": 14, "band_gap_eV": 2.07, "band_gap_with_spin_orbit_eV": 1.97, "magnetic_order": "none"}, "notes_on_the_results": {"notes": ["With 2% less and more volume (steps of 0.02 in ln V), and the shape and atoms relaxed, the pressure changes by +0.30 and −0.28 GPa, which is a bulk modulus of 14.5 GPa. Each 1% of volume changes a by 0.28% and c by 0.44%.", "The r²SCAN gap changes by −20 meV when squeezed and by +19 meV when stretched, so dE/d ln V is 0.96 eV and dE/dP is −66.2 meV per GPa.", "The gap stays direct, so the least direct gap has nearly the same slope.", "A small strain leads to a lower energy, so the structure may be unstable, and these results are for it with its symmetry kept.", "A slope of under 1 eV in the volume is within the method's error, so even its sign is unsure."]}, "run_times": {"this_property": ["r²SCAN relaxation in a fixed cell, 5 runs (9 atoms, 192 k-points): from 17 s (1 step) to 30 s (4 steps) on 4 vCPUs (AMD EPYC), summing to 1.9 min.", "r²SCAN single point with band energies, 3 runs (9 atoms, 75 k-points, bands at 37 k-points): 14 to 16 s each on 4 vCPUs (AMD EPYC), summing to 44 s.", "Together these used 11 vCPU-minutes."]}}